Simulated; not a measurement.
{"material": "amorphous Si₅₄H₄₆ at 1.951 g/cm³", "nominal_atomic_percent": {"H": 46.0, "Si": 54.0}, "how_its_cells_were_made": "Learned potentials (NEPs) cooled 6 melts of about 148 atoms (starting temperature 2000 to 2200 K) at 4.4 to 19 K/ps, at the stated density. Of several coolings of each, the amorphous one of lowest energy was annealed by the learned potential PET-MAD. The amorphous ones were 6 from NEP89. VASP, in r²SCAN+rVV10 without spin, then relaxed each glass's atoms at 0 K. Springs hindered gas molecules from forming while it was hot. The density is an input. So fast a quench leaves far more dangling bonds than a real film has, and the composition may really crystallise or unmix.", "cells": 6, "density": {"method": "It's an input.", "g_per_cm3": 1.95}, "pressure": {"method": "The static pressure at that density, in r²SCAN+rVV10 by our DFT code.", "known_error": "It was within 1.5 GPa of VASP's in 19 films. It depends on the quench, and isn't a prediction of a deposited film's stress.", "gpa": 4.9}, "thermal_conductivity": {"method": "Calculated by the harmonic theory of Allen and Feldman, in r²SCAN+rVV10 without spin, by our plane-wave PAW DFT code. That relaxed each cell's atoms again at its volume, to 0.003 eV/Å, and found its force constants by perturbation theory, at 500 eV and the k-point (¼, ¼, ¼). They were interpolated to 4×4×4 wavevectors, with the long-ranged forces of the Born charges. Those forces are left out in cells 2 and 5, where the filled and empty levels at that k-point, which may be a defect's, lie within 0.5 eV, and the levels there are smeared by 0.05 eV. A mode's diffusivity sums its couplings to the others by the heat flux, and we gave that sum's delta function a Gaussian's standard deviation of 1.1 meV, which is four spacings of the lower half of the modes. The modes have Bose–Einstein statistics, and the structure is frozen at every temperature. Anharmonicity, the long free paths of sound waves, any electrons' heat and a film's interfaces are left out.", "known_error": "It failed its check, and can read far too low. For 17 films of silicon nitride, silicon and carbon at room temperature, it gave a median 0.7 of the measured value, and 0.4 to 1.0 for eight in ten. It told them apart no better than one constant does. Hydrogenated silicon came out at a third of the measured value, and a bulk diamond-like carbon at under a tenth. Three carbon films read 0.8 to 1.5 at room temperature, and 0.4 to 0.9 at 100 K.", "numerical_tests": "In tests on ten networks' cells, more k-points moved the value at 300 K by 1% or less, and the Born charges' forces by up to 3%. Twice the atoms raised silicon's by 11%. VASP's force constants, with our own sum, agreed within about 1% in one cell.", "at_300_k_w_per_m_k": 0.515, "its_standard_error_over_the_cells": 0.006, "by_cell_at_300_k_w_per_m_k": {"1": 0.5, "2": 0.54, "3": 0.502, "4": 0.528, "5": 0.508, "6": 0.509}, "thermal_diffusivity_at_300_k_mm2_per_s": 0.282, "by_temperature_w_per_m_k": {"100 K": 0.317, "150 K": 0.397, "200 K": 0.45, "250 K": 0.488, "300 K": 0.515, "400 K": 0.547, "500 K": 0.566, "600 K": 0.577}}, "minimum_thermal_conductivity": {"method": "Cahill and Pohl's formula, for comparison, with the speeds of sound from Voigt's averages of VASP's r²SCAN+rVV10 elastic constants. For those a learned potential proposed how the ions follow a strain.", "known_error": "For 17 films, the value at 300 K was a median 0.75 of the measured one, and 0.55 to 1.5 for eight in ten. It told them apart no better than one constant does.", "longitudinal_and_transverse_speeds_km_per_s": [6.48, 3.55], "at_300_k_w_per_m_k": 1.1, "at_high_temperature_w_per_m_k": 1.3}, "thermodynamics": {"method": "Our harmonic sums over the same r²SCAN+rVV10 modes of our DFT code, at constant volume.", "known_error": "They weren't checked against measurements. They leave out anharmonicity, expansion, the glass transition and the configurational entropy.", "heat_capacity_j_per_g_k": {"100 K": 0.34, "150 K": 0.525, "200 K": 0.692, "250 K": 0.828, "300 K": 0.934, "400 K": 1.08, "500 K": 1.18, "600 K": 1.25}, "vibrational_entropy_at_300_k_j_per_k_and_mole_of_atoms": 14.1, "zero_point_energy_mev_per_atom": 130.0}, "vibrations": {"method": "Our sums over the same harmonic r²SCAN+rVV10 modes and Allen–Feldman diffusivities of our DFT code, with the cells pooled. A participation ratio is 1 where all atoms share a mode's energy equally.", "known_error": "They weren't checked against measurements. In four cells of various glasses, VASP's wavenumbers agreed within about 5 cm⁻¹ (root mean square). So small a cell describes the lowest band poorly, and overstates a localised mode's participation ratio.", "columns": ["per cent of the modes", "their mean diffusivity in mm²/s", "per cent of the conductivity at 300 K", "their mean participation ratio at Γ", "per cent of the infrared intensity at Γ, by the Born charges of cells 1, 3, 4 and 6"], "by_wavenumber_per_cm": {"0 to 200": [21.5, 0.543, 68.7, 0.32, 1.3], "200 to 400": [14.2, 0.191, 13.9, 0.24, 2.0], "400 to 600": [26.7, 0.12, 12.6, 0.25, 15.1], "600 to 800": [16.2, 0.104, 4.6, 0.11, 33.0], "800 to 1000": [5.8, 0.017, 0.2, 0.04, 11.9], "1000 to 1200": [0.2, 0.001, 0.0, 0.01, 0.6], "1200 to 1400": [0.1, 0.0, 0.0, 0.01, 0.1], "1400 to 1600": [0.1, 0.0, 0.0, 0.01, 0.0], "1600 to 1800": [0.2, 0.018, 0.0, 0.01, 5.0], "1800 to 2000": [0.2, 0.003, 0.0, 0.01, 2.4], "2000 to 2200": [8.4, 0.006, 0.0, 0.02, 20.8], "2200 to 2400": [6.5, 0.007, 0.0, 0.02, 7.9]}}, "dielectric_response": {"method": "Perturbation theory in r²SCAN+rVV10 by our DFT code, on a shifted 2×2×2 mesh, with the ions' part from the harmonic modes at Γ. One soft mode can dominate that part in a cell, so these are medians over cells 1, 3, 4 and 6.", "known_error": "These weren't checked against measurements, and defect levels in a quenched cell's gap can inflate them. In 16 cells the electronic constant was a median 7% above that of a method in VASP, and the static one 11%.", "electronic_dielectric_constant": 8.62, "static_dielectric_constant": 10.6, "mean_born_charges_e": {"H": -0.56, "Si": 0.48}}, "run_times": ["r²SCAN+rVV10 relaxation, perturbation theory with a field and Allen–Feldman sums in our DFT code, 4 runs (147 to 148 atoms): 1,380 to 2,104 s each on 16 vCPUs (AMD EPYC).", "r²SCAN+rVV10 relaxation, perturbation theory and Allen–Feldman sums in our DFT code, 2 runs (148 atoms): 2,035 to 2,118 s each on 16 vCPUs (AMD EPYC)."]}